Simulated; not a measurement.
{"step": "AlH3(N(CH3)3)* → AlH2(N(CH3)3)* + H*", "covered_by": "PF3*, 3 in the cell, or 3.0 a nm²", "face": "RhAl(110)", "about": "Part of a network of reactions for the thermal atomic layer deposition of RhAl on itself. The slab was cut from the crystal at rev-vdW-DF2's lattice (a = 2.990 Å), and is 6.4 Å thick, with its lowest 50% of atoms held and Al and Rh outermost. In rev-vdW-DF2 it had the lowest surface energy of 8 endings of 5 low-index faces that aren't polar, each in its smallest cell, at chemical potentials midway between those of the film's equilibria with its two neighbouring solids. In rev-vdW-DF2's tests of this slab with Cl, CO and an adatom, a finer k-mesh than the energies' moved an energy of adsorption by up to 0.04 eV (2.3%), a wider cell (where the site was the same) by 0.009 eV (0.5%), and more held layers by 0.06 eV (3.7%), where the percentages are of those energies' mean size.", "method": "Plane-wave PAW DFT in our DFT code. rev-vdW-DF2 made the structures and vibrations, from starts that learned potentials proposed, and r²SCAN+rVV10, optB88-vdW and RPBE are single points on those structures. optB88-vdW is close kin to rev-vdW-DF2, so their agreement shows little. RPBE has no dispersion, so it binds large fragments too weakly, to the slab and to each other. A star marks what is adsorbed. Energies are electronic, with no zero-point energy unless they say so. PET-MAD ran with D3 dispersion. The slab is Al32Rh32, with its lowest 32 atoms held, in a cell of 1.01 nm² by 25 Å, with a dipole correction. Its k-mesh is 2×2 shifted for structures and 3×3 for energies, which are extrapolated from a Gaussian smearing of 0.2 eV. Each energy had a search for lower electronic states. rev-vdW-DF2's also tested for a magnet, and the other methods have spin only where it found one. In a bond or a structure the slab's atoms are marked (s) and the layer's (l), and z is from the slab's highest atom under the layer alone. Atoms count as bonded within 1.22 times the sum of their covalent radii plus 0.1 Å, and hollows of different stacking aren't told apart. Wavenumbers are with the slab held still, so by the reduced mass the stretch of a bond to one of its atoms is too low, by up to about half where that atom is much the lighter. The layer is held still too, so the stretch of a heavy atom's bond to one of its light atoms can be several times too low. The layer's copies are spectators, and whatever the equation names is added to them. Every structure has that same count, which stay whole on the slab but are arranged anew, and its energy is taken against the layer alone, as its own search arranged it, which needn't be the lowest way. What is added can squeeze the spectators into the rest of a small cell, which can cost more than on a wide face at this coverage. Only a metal atom that is added, bare or in a complex, may bond to spectators, and not if one of its ligands is their like. Any other bond to one counts as another species, and so as another step. Whether such a layer would form, or last at a process's temperature, isn't tested here. Each reactant and product is at its lowest found, in a cell of its own with the whole layer. But AlH3(N(CH3)3)* was sought by landing the free molecule, so a lower form may lie behind a barrier. A path may pass through such a form, and the values still count from the given one.", "the_layer_alone_in_rev-vdW-DF2": {"copies_by_their_bonds": {"P to 1 Rh": 3}}, "search": "The learned potential PET-MAD began 18 scans and 40 guesses with the bonds half made, tried tops in 64 further arrangements of the spectators, and refined the lowest. DFT tried 3 of its lowest paths, and a lower one may exist. Moves between sites, of the spectators too, are taken to be faster than the step.", "known_errors": ["Against 15 barriers of small molecules on Ru, Rh, Ir and NiAl, derived from measurements (three are those of functionals that match molecular beams, one of them RPBE), the mean absolute error was 0.41 eV (46% of the mean size) in rev-vdW-DF2, 0.50 (55%) in r²SCAN+rVV10, 0.35 (39%) in optB88-vdW and 0.16 (18%) in RPBE. On average rev-vdW-DF2 put the 7 from the gas 0.56 eV (77%) too low, the 5 splittings on the surface 0.29 eV (31%) too low and the 3 recombinations 0.28 eV (22%) too high. In rev-vdW-DF2, 29 differences between them of over 0.2 eV (0.87 on average) were 58% off, and 86% had the right sign. So rev-vdW-DF2 missed our pass mark (0.2 eV and 25%, with differences under 50% off and 85% right in sign). RPBE met it. Trends between faces are barely tested. No measured case had a halogen, a precursor or a large ligand, or was on Mo or a silicide.", "In all 26 whole reactions that were checked against tabulated enthalpies (of metal halides, carbonyls and RuO₄), all four methods put the way from the gaseous precursor to the film too far uphill, by a mean 1.6 to 1.9 eV a molecule (47% to 57% of the mean size). Their spread doesn't show this error, and how it's shared among the steps is unknown.", "That check is of clean faces. Among spectators only two values were checked, water's binding among O on Ru and CO's barrier to burning among O on Rh (with 0.44 of a layer, against the measured 0.5), and the mean absolute error was 0.18 eV (20% of the mean size) in rev-vdW-DF2, 0.33 (37%) in r²SCAN+rVV10, 0.18 (21%) in optB88-vdW and 0.27 (30%) in RPBE. These are too few for a pass.", "A lower arrangement may exist. A fragment that is no step's reactant has seldom had such a start.", "Of 161 random states and tops on covered faces, a search twice as long from another seed found one lower by over 0.1 eV for 29 (18%), by 1.12 eV at most, and only a higher one for 25. It found one for 1 of the 2 that had none.", "In 14 random cases with no spin in the narrower cells, VASP's r²SCAN+rVV10 gave the saddles' heights over their two ends within 0.008 eV of this program's on average (1.0% of their mean size), and 0.04 eV at worst."], "outcome": "The top is a saddle that was converged on DFT's forces, with a negative curvature along its mode. DFT relaxations from its two sides gave the structures before and after it. Those could stop at 0.05 eV/Å, so either may be a shelf and no true minimum.", "top_above_the_reactants_eV": {"covered": {"rev-vdW-DF2": 0.05, "r²SCAN+rVV10": 0.05, "optB88-vdW": 0.07, "RPBE": 0.07, "range": "0.02 eV, of values near zero (0.02 eV without RPBE)"}, "clean": {"rev-vdW-DF2": 0.06, "r²SCAN+rVV10": 0.07, "optB88-vdW": 0.08, "RPBE": 0.07}}, "top_above_the_free_molecule_eV": {"covered": {"rev-vdW-DF2": -2.98, "r²SCAN+rVV10": -3.43, "optB88-vdW": -2.88, "RPBE": -1.65, "range": "1.78 eV, 65% of their mean size (0.55 eV without RPBE)", "signs": "agree"}, "clean": {"rev-vdW-DF2": -3.11, "r²SCAN+rVV10": -3.56, "optB88-vdW": -2.95, "RPBE": -2.17}}, "rise_of_the_top_from_the_clean_face_eV": {"rev-vdW-DF2": 0.13, "r²SCAN+rVV10": 0.12, "optB88-vdW": 0.06, "RPBE": 0.52, "range": "0.46 eV, 222% of their mean size (0.07 eV without RPBE)", "signs": "agree"}, "entrance": "PET-MAD pressed the molecule through the layer onto the slab and lifted it off in several ways, and DFT relaxed only the highest point of the lowest one or two, with the height of its centre held and springs that keep its bonds from stretching far, which can raise it. A point whose layer then moved by over 0.8 Å is passed over, so the easiest way in may be lower. It lay 3.8 Å from the slab, and at -0.26 eV against the free molecule in rev-vdW-DF2. So no clear barrier over the gas was seen, but the potential may hide one further in. The layer moved by up to 0.7 Å in that relaxation, so a point further in may lie higher.", "rates": {"about": "By transition-state theory, at kT/h over the highest in free energy of the top and the two sides, with no tunnelling, diffusion or count of equivalent paths. Where two fragments meet, a constant is per site, and is to be multiplied by both coverages. The adsorbate's atoms vibrate harmonically on a rigid slab, with imaginary modes and those under 50 cm⁻¹ raised to that, which understates the entropy of what is loosely bound. They leave out the layer's own vibrations and the entropy of its arrangements. The products apart have no energy here, so no rise to them is counted.", "°C": [200, 300, 400], "forward": {"rev-vdW-DF2_zero_point_change_to_the_top_eV": -0.05, "rev-vdW-DF2_prefactor_over_the_top_at_300_°C_per_s": "8.6e+12", "log10_rate_constant_per_s": {"rev-vdW-DF2": [12.8, 12.9, 12.9], "r²SCAN+rVV10": [12.9, 12.9, 13.0], "optB88-vdW": [12.7, 12.7, 12.8], "RPBE": [12.6, 12.7, 12.7], "range": [0.3, 0.2, 0.3], "range_without_RPBE": [0.2, 0.2, 0.2]}}, "from_the_gas": {"about": "Of an ideal gas that is trapped at every collision, and then either leaves or takes this step, on 15 sites a nm². It assumes a free way to where the path begins, which may be a ready hole in the layer, so the real chance may be orders of magnitude lower.", "collisions_per_site_and_s_at_10_Pa": [8600.0, 7800.0, 7200.0], "log10_chance_per_collision_if_the_way_in_is_free": {"rev-vdW-DF2": [0.0, 0.0, 0.0], "r²SCAN+rVV10": [0.0, 0.0, 0.0], "optB88-vdW": [0.0, 0.0, 0.0], "RPBE": [0.0, 0.0, 0.0], "range": [0.0, 0.0, 0.0], "range_without_RPBE": [0.0, 0.0, 0.0]}}}, "in_rev-vdW-DF2": {"apart": {"AlH3(N(CH3)3)*": "Al to 1 Al and 2 Rh; H to 1 Al; H to 1 Rh (×2)", "H*": "H to 1 Al and 2 Rh"}, "along_the_path": {"before": {"eV_against_the_top_on_the_structures_mesh": -0.04, "parting_Al1–H16_Å": 1.94, "bonded": "Al to 1 Al and 2 Rh; H to 1 Al; H to 1 Rh (×2)"}, "top": {"eV_against_the_top_on_the_structures_mesh": 0.0, "parting_Al1–H16_Å": 2.49, "bonded": "Al to 2 Al and 2 Rh; H to 1 Al; H to 1 Rh (×2)"}, "after": {"eV_against_the_top_on_the_structures_mesh": -0.04, "parting_Al1–H16_Å": 2.98, "bonded": "Al to 2 Al and 2 Rh; H to 1 Al; H to 1 Al and 2 Rh; H to 1 Rh"}}, "at_the_top": {"bonds_to_the_slab_Å": {"Al1–Rh(s)": [2.4, 2.49], "Al1–Al(s)": [2.62, 3.14], "H15–Al(s)": [1.93], "H16–Rh(s)": [1.68], "H17–Rh(s)": [1.72]}, "own_bonds_Å": {"Al1–N6": 2.0, "C2–N6": 1.49, "N6–C7": 1.49, "N6–C11": 1.49, "Al1–H15": 1.68, "Al1–H17": 1.8}, "bader_charge_e": 0.6, "bader_charges_e": {"Al1": 2.11, "C2": 0.27, "N6": -1.17, "C7": 0.27, "C11": 0.27}, "work_function_eV": {"the_layer_alone": 5.28, "with_it": 3.5}, "wavenumbers_cm-1": "306i 53 71 87 138 156 173 234 270 275 288 299 320 389 409 412 452 547 667 800 894 969 976 1035 1060 1084 1087 1221 1224 1226 1394 1396 1428 1432 1434 1436 1455 1459 1465 1508 1558 1596 2940 2942 2946 3024 3025 3039 3054 3058 3089", "to_the_nearest_spectators_Å": ["H8–F(l) 2.40", "H5–F(l) 2.55", "H15–P(l) 2.87"], "structure_Å": "Al1 0.00 0.00 1.79; C2 0.49 0.67 4.51; H3 -0.23 1.48 4.33; H4 0.48 0.41 5.58; H5 1.49 0.99 4.22; N6 0.09 -0.53 3.71; C7 1.08 -1.62 3.92; H8 2.08 -1.27 3.66; H9 0.82 -2.48 3.30; H10 1.08 -1.92 4.99; C11 -1.26 -0.99 4.13; H12 -1.99 -0.19 3.96; H13 -1.23 -1.26 5.20; H14 -1.54 -1.87 3.54; H15 -1.37 0.97 1.89; H16 -1.54 -1.84 1.12; H17 1.36 1.17 1.63; Al(s) 2.08 -1.38 -0.12; Al(s) -1.50 1.16 -0.02; Rh(s) 1.24 1.10 -0.08; Rh(s) -0.50 -1.38 -0.11; F(l) 4.03 -0.05 2.98; F(l) 2.05 3.24 3.17; P(l) -2.32 3.67 2.16"}}, "doubts": ["Some of these results are doubtful; see the notes after them."], "notes_on_the_results": {"doubts": ["On PET-MAD 16 of 112 starts of AlH3(N(CH3)3)* on the clean face broke up, so it may split as it lands. Its state is only the lowest that stayed whole."]}, "run_times": ["a search for a fragment's layers with the learned potential PET-MAD (96 atoms): 1,509 s on 16 vCPUs (AMD EPYC).", "anneals by molecular dynamics, and relaxations with a learned potential, and not DFT (76 atoms): 101 s on one shared H100.", "relaxations with a learned potential, and not DFT (76 atoms): 2 s on one shared H100.", "rev-vdW-DF2 relaxation of a slab in our DFT code, 5 runs (76 atoms): 58 to 74 s each on 16 vCPUs (AMD EPYC).", "rev-vdW-DF2 single point on a slab in our DFT code, with a search for lower electronic states, 4 runs (76 to 93 atoms): 16 to 498 s each on 16 vCPUs (AMD EPYC, Intel Xeon).", "a search for a fragment's poses with the learned potential PET-MAD (81 atoms): 670 s on 16 vCPUs (AMD EPYC).", "a search for a step's saddles with the learned potential PET-MAD, 2 runs (81 to 93 atoms): 338 to 1,053 s each on 16 vCPUs (Intel Xeon).", "a search for a fragment's poses among spectators with the learned potential PET-MAD (93 atoms): 941 s on 16 vCPUs (Intel Xeon).", "rev-vdW-DF2 search for a saddle and its ends in our DFT code, with the learned potential PET-MAD choosing the steps (93 atoms): 1,000 s on 16 vCPUs (Intel Xeon).", "r²SCAN+rVV10 single point on a slab in our DFT code, with a search for lower electronic states, 2 runs (76 to 93 atoms): 107 to 276 s each on 16 vCPUs (AMD EPYC, Intel Xeon).", "optB88-vdW single point on a slab in our DFT code, with a search for lower electronic states, 2 runs (76 to 93 atoms): 33 to 39 s each on 16 vCPUs (AMD EPYC).", "RPBE single point on a slab in our DFT code, with a search for lower electronic states, 2 runs (76 to 93 atoms): 22 to 31 s each on 16 vCPUs (AMD EPYC).", "rev-vdW-DF2 force constants of an adsorbate by finite differences in our DFT code, 3 runs (93 atoms): 352 to 852 s each on 16 vCPUs (AMD EPYC, Intel Xeon)."]}